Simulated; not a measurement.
{"formula": "LaOF", "space_group": "P4/nmm", "property": "effective masses", "method": {"name": "r²SCAN without spin–orbit coupling or phonons, as the bare bands' conductivity masses, averaged over each edge's carriers at 300 K", "program": "The DFT code and BoltzTraP2 26.3.1", "known_error": "We have no test on bands as narrow as its electrons', whose masses depend strongly on the functional, and whose real carriers often hop as small polarons, while in our tests the holes' masses of nine semiconductors were 13% off HSE06's."}, "notes": ["A carrier's mass is the harmonic mean over directions.", "The distance to the next band is the least at one k-point, among the states within 0.1 eV of the edge.", "Coordinates of k are in the reciprocal axes of the conventional cell.", "The remaining notes are on the crystal's structure and ground state.", "The gap in r²SCAN is typically 20 to 30% too narrow, by our tests."], "caution": "Some of these results are doubtful; see the notes after them.", "structure": {"origin_choice": 2, "cell": {"a": 4.076, "c": 5.825}, "sites": [["La", "2c", 0.25, 0.25, 0.2156], ["O", "2a", 0.75, 0.25, 0], ["F", "2b", 0.75, 0.25, 0.5]], "relaxed_in": "r²SCAN", "starting_structure": "a calculated one from the Materials Project"}, "values": {"electron_mass_mₑ": 3.3, "electron_masses_by_direction_mₑ": {"in the ab plane": 2.5, "along c": 8.3}, "electron_density_of_states_mass_mₑ": 9.2, "effective_density_of_conduction_states_at_300_K_per_cm3": 7e+20, "conduction_bottom_at": "near k = (0.43, 0.43, 0.5)", "distance_to_the_next_conduction_band_eV": 0.0, "hole_mass_mₑ": 2.5, "hole_masses_by_direction_mₑ": {"in the ab plane": 1.8, "along c": 15}, "hole_density_of_states_mass_mₑ": 8.1, "effective_density_of_valence_states_at_300_K_per_cm3": 5.8e+20, "valence_top_at": "near k = (0.27, 0.27, 0.48)", "distance_to_the_next_valence_band_eV": 0.45}, "ground_state": {"method": "r²SCAN", "program": "dft", "energy_above_hull_meV_per_atom": 0, "magnetic_order": "none"}, "notes_on_the_results": {"notes": ["HSE06 puts the conduction bottom at M, so the electrons' masses may differ from these."]}, "run_times": {"this_property": ["r²SCAN single point with band energies, 7 runs (6 atoms, 96 k-points): from 3 s (bands at 60 k-points) to 21 s (bands at 320 k-points) on 4 vCPUs, summing to 75 s.", "BoltzTraP2, band interpolation and Boltzmann transport (6 atoms, 4 bands, 646 irreducible k-points): 21 s on 4 vCPUs (AMD EPYC).", "Together these used 6.4 vCPU-minutes."]}}